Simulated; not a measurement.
{"formula": "CdZn4Te4Se", "space_group": "Imm2", "property": "point defect", "of": {"defect": "N on Te's site", "site": ["Te", "4d", 0, 0.3027, 0.2844]}, "method": {"name": "HSE06 supercell at one k-point, with the atoms held where r²SCAN+rVV10 left them after a search in PBEsol, and corrected for its size", "program": "VASP 6.6.1, with our DFT code for the band gap and the permittivities, and pydefect 0.10.1 for the correction"}, "notes": ["Charges from +1 to −1 were calculated, in a supercell of 50 atoms whose images lie 10.5 Å apart. There, at one mean-value k-point, away from Γ, VASP relaxed nine defect structures with PBEsol, and then, with r²SCAN+rVV10, the best at each charge that the defect held. A relaxation stops, often at its first step in the second functional, once it is predicted to gain under 4 meV more in the first or 8 meV in the second, and that gain is counted. One that runs out of steps may have up to 50 meV left. The size correction (after Kumagai and Oba) uses a static permittivity of 10.3. Of two sites it is on the one that is lowest at a charge of −1, by 0.05 eV in PBEsol. Its other charges were started only there, and on another site its levels may differ.", "Only the nearest neighbours are listed, so longer bonds may be left out.", "A shallow level's depth isn't the hybrid's own, since the model takes its mass and permittivity from the study in r²SCAN.", "The remaining notes are on the crystal's structure and ground state.", "The gap in r²SCAN+rVV10 is typically 20 to 30% too narrow, by our tests.", "With spin–orbit coupling a gap in r²SCAN+rVV10 is usually too narrow, so it needn't be nearer the real one than the gap without."], "caution": "Some of these results are doubtful; see the notes after them.", "structure": {"cell": {"a": 4.304, "b": 21.417, "c": 6.097}, "sites": [["Cd", "2a", 0, 0, 0], ["Zn", "4d", 0, 0.2029, 0.0334], ["Zn", "4d", 0, 0.4032, 0.0313], ["Te", "4d", 0, 0.1029, 0.2845], ["Te", "4d", 0, 0.3027, 0.2844], ["Se", "2b", 0, 0.5, 0.2459]], "relaxed_in": "r²SCAN+rVV10", "starting_structure": "a calculated one, made by putting other elements into a structure from the Materials Project or the Crystallography Open Database and relaxing it with the learned potential PET-OMat"}, "values": {"host_band_gap_eV": 2.03, "stable_charges": [0, -1], "transition_levels": [{"charges": "0/-1", "above_valence_band_eV": 0.04, "below_conduction_band_eV": 1.98, "kind": "shallow acceptor"}]}, "ground_state": {"method": "r²SCAN+rVV10", "program": "our DFT code", "energy_above_hull_meV_per_atom": 13, "magnetic_order": "none"}, "notes_on_the_results": {"notes": ["VASP then ran HSE06 on two of the defect's structures and on the perfect cell, with the atoms held. Those are the states that were stable in r²SCAN or might become so, and the hybrid hasn't tested any other charge. The valence-band top is the perfect cell's highest level, moved by r²SCAN's step from its k-point to the true top, and the gap of 2.0 eV is HSE06's by our DFT code. These values leave out spin–orbit coupling, which narrows the ground state's gap by 0.23 eV.", "As the Fermi level rises through the gap, the defect's charge goes from 0 to −1. (0/−1) is shallow: no deeper state of its hole was found, and a hydrogen-like model with a calculated band mass of 0.35 free-electron masses binds it by roughly 0.045 eV. No positive state was found to be stable in the gap.", "Counting from the valence-band top, the study from r²SCAN+rVV10's energies, in the same gap, has (0/−1) shallow, about 0.045 eV from the valence-band top by a hydrogen-like model.", "At a charge of −1, it has 4 Zn at 1.98 Å, where Te had 4 Zn at 2.64 Å.", "In HSE06 some of the charge is in a band at a charge of 0, so that state is left out.", "These further numbers aren't settled. A state at a charge of 0 isn't counted, since some of the charge is in a band. If it is counted, then by HSE06's own states, at 0 and −1, (0/−1) lies 0.01 eV inside the valence band. The energy of so spread a hole depends on the cell. At its one k-point, the perfect crystal's highest filled level lies 0.27 eV below the valence-band top, and the hole gains up to 0.09 eV by exchange with itself."], "on_the_method": {"known_error": "Only two deep acceptors' levels were checked, which were 0.06 and 0.13 eV deeper than measured."}}, "run_times": {"this_property": ["Our DFT code, r²SCAN single point, 2 runs (10 atoms): 8 s (36 k-points) and 19 s (200 k-points) on 4 vCPUs (AMD EPYC 9R45).", "Our DFT code, r²SCAN single point with band energies, 2 runs (10 atoms, 36 k-points): 14 s (bands at 4 k-points) and 42 s (bands at 60 k-points) on 4 vCPUs (Intel Xeon).", "Our DFT code, HSE06 single point (10 atoms, 48 k-points): 87 s on 16 vCPUs (AMD EPYC).", "Our DFT code, r²SCAN single point with band energies (10 atoms, 100 k-points, bands at 4 k-points): 13 s on 4 vCPUs (AMD EPYC).", "Our DFT code, r²SCAN DFPT Γ-point phonons, permittivity and Born charges with their ground state (10 atoms, 64 k-points, 432-point k-mesh for the density and further k-points of its own for the field's response): 2.0 min on 16 vCPUs (AMD EPYC).", "pydefect, finite-size charge corrections, 9 runs: 2 to 4 s each on 4 vCPUs, summing to 21 s.", "Its runs, timed or not, include those on the perfect crystal, and the semilocal search for the defect's structures."]}}